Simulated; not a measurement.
{"formula": "Ni2PtBi6", "space_group": "P-31m", "property": "relaxed structure and formation energy", "method": {"name": "r²SCAN+rVV10", "program": "dft"}, "notes": ["A learned potential took the relaxation's first steps, and DFT finished it. No distortion of lower symmetry was looked for, except any that an order of spins or orbitals brings, so the crystal may be unstable against one.", "The values with spin–orbit coupling rest on a further run, with no atom moved. All the others leave it out. In our tests on four compounds of Pb, formation energies lay 0.12 eV per atom below measured enthalpies on average without the coupling, and 0.03 below with it.", "The hull is built from a list of measured and predicted phases of these elements, in the same method. Most of those were relaxed by a learned potential and then loosely by DFT, which in a few left the potential's cell as it was.", "In our tests the cohesive energies of 22 transition metals missed by 0.4 eV per atom on average, and a compound carries its elements' errors in proportion.", "Without spin–orbit coupling, which lowers free atoms of Tl, Pb, Bi and Po, the cohesive energy is too high.", "The states at the Fermi level are averaged over about 0.1 eV.", "The formation energy is relative to ferromagnetic fcc Ni, fcc Pt and rhombohedral Bi.", "Our list of phases has no other structure of this formula, so none was compared."], "values": {"formation_energy_eV_per_atom": -0.068, "energy_above_hull_meV_per_atom": 25, "cohesive_energy_eV_per_atom": 3.54, "band_gap_eV": 0.0, "states_at_fermi_level_per_eV_per_atom": 0.42, "unenhanced_sommerfeld_coefficient_mJ_per_K2_per_mol_of_atoms": 1.0, "density_g_per_cm3": 11.75, "volume_Å3_per_atom": 24.59, "magnetic_order": "none", "formation_energy_with_spin_orbit_eV_per_atom": -0.018, "band_gap_with_spin_orbit_eV": 0.0, "states_at_fermi_level_with_spin_orbit_per_eV_per_atom": 0.36, "dimensions_of_bonding": 3, "is_polar": false, "nearest_neighbours_Å": {"Ni–Bi": 2.62, "Pt–Bi": 2.78}, "neighbours": {"Ni": "6 Bi at 2.62 Å [octahedron, angles 81 to 94°]", "Pt": "6 Bi at 2.78 Å [octahedron, angles 80 to 100°]", "Bi": "2 Ni at 2.62 Å, 1 Pt at 2.78 Å and 1 Bi at 3.27 Å"}, "shortest_distances_of_other_pairs_Å": {"Ni–Ni": 3.97}, "lowest_mixture_of_other_formulas": [{"formula": "NiBi2", "space_group": "Pnnm", "share_of_atoms": 0.667, "formation_energy_eV_per_atom": -0.003, "structure_is_by_analogy": true}, {"formula": "PtBi2", "space_group": "Pbca", "share_of_atoms": 0.333, "formation_energy_eV_per_atom": -0.274, "structure_is_from": "the Materials Project"}], "energy_above_that_mixture_meV_per_atom": 25}, "structure": {"cell": {"a": 6.879, "c": 5.401}, "sites": [["Ni", "2c", "1/3", "2/3", 0], ["Pt", "1b", 0, 0, 0.5], ["Bi", "6k", 0.357, 0, 0.2583]], "relaxed_in": "r²SCAN+rVV10", "before_relaxation": {"source": "a calculated one from the Alexandria database", "space_group": "P-31m", "cell": {"a": 6.954, "c": 5.517}, "sites": [["Ni", "2c", "1/3", "2/3", 0], ["Pt", "1b", 0, 0, 0.5], ["Bi", "6k", 0.3584, 0, 0.26]]}}, "notes_on_the_results": {"notes": ["No lower state came from starting with parallel or opposed spins."], "on_the_method": {"known_error": "On compounds with a large volume per atom in our tests, it missed measured formation enthalpies by 0.06 eV per atom and volumes by 1.7% on average. Its competing phases and elements may have used any of our builds. Put on one zero, their energies agreed within 0.13 meV per atom in nine of ten, but about one magnetic run in fifty ended in another state."}}, "run_times": {"relaxation_and_ground_state": ["The learned potential PET-OMat, first guess at the structure, which DFT may not use (9 atoms): 8 s on 4 vCPUs (AMD EPYC).", "r²SCAN+rVV10 single point, 9 runs (9 atoms): from 7 s (192 k-points, light settings) to 19 s (175 k-points, spin-polarised, light settings) on 4 vCPUs (AMD EPYC), summing to 2.1 min.", "r²SCAN+rVV10 single point, 4 runs (18 atoms, spin-polarised, light settings): from 12 s (100 k-points) to 22 s (96 k-points) on 16 vCPUs (AMD EPYC), summing to 69 s.", "r²SCAN+rVV10 relaxation (9 atoms, 252 k-points, 6 steps): 12 s on 16 vCPUs (AMD EPYC).", "r²SCAN+rVV10 single point with band energies (9 atoms, 288 k-points, bands at 138 k-points): 15 s on 16 vCPUs (AMD EPYC).", "r²SCAN+rVV10 single point with density of states (9 atoms, 96 k-points, 768-point k-mesh for the density of states): 12 s on 16 vCPUs (AMD EPYC).", "r²SCAN+rVV10+SOC single point with density of states (9 atoms, 96 k-points, 768-point k-mesh for the density of states): 21 s on 16 vCPUs (AMD EPYC).", "Together these used 43 vCPU-minutes."]}}